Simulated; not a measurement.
{"formula": "Na2GaBS4", "space_group": "I-4", "property": "refractive index and optical absorption", "method": {"name": "r²SCAN by independent particles, moved to HSE06's gap, without excitons, local fields, phonons or spin–orbit coupling", "program": "dft", "known_error": "In our tests on 54 crystals with direct gaps over 1.2 eV, it missed the refractive index measured below the gap by 3% on average, while Abbe numbers were about a quarter too high, and absorption near the edge was often only half the measured."}, "notes": ["The remaining notes are on the crystal's structure and ground state.", "The gap in r²SCAN is typically 20 to 30% too narrow, by our tests."], "structure": {"cell": {"a": 6.139, "c": 8.336}, "sites": [["Na", "2a", 0, 0, 0], ["Na", "2c", 0, 0.5, 0.25], ["Ga", "2b", 0, 0, 0.5], ["B", "2d", 0, 0.5, 0.75], ["S", "8g", 0.1641, 0.2821, 0.6316]], "relaxed_in": "r²SCAN", "starting_structure": "a calculated one from the Alexandria database"}, "values": {"refractive_index_at_long_wavelengths": 2.17, "electronic_permittivity": 4.71, "refractive_index_at_589_nm": 2.25, "refractive_index_at_589_nm_by_polarisation": {"across c": 2.27, "along c": 2.21}, "birefringence_at_long_wavelengths": 0.061, "birefringence_at_589_nm": 0.061, "abbe_number": 20, "onset_of_direct_absorption_at_1_per_μm_eV": 4.43, "onset_above_band_gap_eV": 0.14, "onset_of_direct_absorption_at_10_per_μm_eV": 4.82, "direct_absorption_at_589_nm_per_μm": 0, "efficiency_of_an_ideal_solar_cell_0.5_μm_thick_by_direct_absorption_percent": 0.0}, "ground_state": {"method": "r²SCAN", "program": "dft", "energy_above_hull_meV_per_atom": 43, "magnetic_order": "none"}, "notes_on_the_results": {"notes": ["Every transition is moved up by 0.51 eV, which makes the least direct gap 4.29 eV, as in HSE06. That is also its band gap.", "The transition across r²SCAN's least direct gap, at Γ, is allowed: its Kane energy 2|p|²/m is 3.05 eV, as a mean over polarisations (0.00 across c and 9.1 along c).", "Some polarisation reaches 1 per μm at 4.31 eV, and at 4.76 eV all of them do, a spread of 0.45 eV. By axis, it is first reached at 4.76 eV across c and 4.31 eV along c.", "Up to 11 eV, the mean ε₂, smoothed by 0.1 eV, has peaks of 6.5 at 5.5 eV, 9.5 at 6.5 eV and 8.3 at 7.5 eV.", "The onsets share the error of HSE06's gap. In our tests on crystals other than halides to which it gave 4 to 6 eV, HSE06 missed 14 measured band gaps by 0.4 eV on average, nearly always too narrow, and 28 edges of absorption by as much, either way."]}, "run_times": {"this_property": ["HSE06 single point with band energies (8 atoms, 3×3×3 k-mesh, bands at 6 k-points): 10 s on 16 vCPUs (Intel Xeon).", "r²SCAN single point with independent-particle optics (8 atoms, 5×5×5 k-mesh, 60 bands, k·p interpolation between the k-points): 34 s on 4 vCPUs (Intel Xeon).", "r²SCAN single point with independent-particle optics (8 atoms, 5×5×5 k-mesh, 1 k-point for the optics, 17 empty bands): 13 s on 4 vCPUs (Intel Xeon).", "Together these used 5.8 vCPU-minutes."]}}